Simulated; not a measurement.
{"formula": "Mg8Cu", "space_group": "I4/mmm", "property": "orbital make-up of the electronic states", "method": {"name": "r²SCAN, with Löwdin's projections of the states", "program": "our DFT code", "known_error": "In our tests on 61 crystals, our DFT code and VASP agreed within 0.05 eV on a centre and 1 point on a share nine times in ten, but another choice of orbitals often changes a share by 10 to 60% of itself, and typically moves a centre by 0.1 eV, or by 0.3 for an early metal's d and 0.7 for a metal's p."}, "notes": ["Our DFT code projects the states on free atoms' orbitals, made orthogonal by Löwdin's method, and our own script averages over energy, so counts and shares are approximate.", "A shell's centre is the mean energy of the middle 80% of its filled states, over all its element's atoms, and its marks are the means around their 10% and 90% points. Its count includes its share of the bonds, so a formally empty shell has one too.", "Energies are from the Fermi level, and states are counted down to −12 eV. A shell may have gaps between its marks, so its centre is a mean and needn't be a level. Weight in a distant band can pull a mark far out, and the centre too.", "Densities of states are of both spins, and are converged to about 5%, except beside narrow peaks and in dips. Those at the Fermi level are averaged over about 0.1 eV, so beside a steep edge they take in its tail."], "caution": "Some of these results are doubtful; see the notes after them.", "values": {"filled_shells": {"Cu 3d": {"electrons_per_atom": 9.9, "centre_eV": -3.13, "lower_mark_eV": -3.6, "upper_mark_eV": -2.6}}, "states_at_the_fermi_level_per_eV_per_atom": 0.39, "mean_states_per_eV_per_atom_in_ranges_from_the_fermi_level": {"−1.5 to 0 eV": 0.34, "−0.3 to 0 eV": 0.35, "0 to 0.3 eV": 0.37, "0 to 1.5 eV": 0.41}, "shares_at_the_fermi_level_percent": {"Cu 3d": 2, "the rest": 98}, "states_at_the_fermi_level_per_eV_per_atom_of_its_element": {"Cu 3d": 0.068}}, "structure": {"cell": {"a": 10.348, "c": 3.477}, "sites": [["Mg", "8h", 0.3476, 0.3476, 0], ["Mg", "8i", 0.3334, 0, 0], ["Cu", "2a", 0, 0, 0]], "relaxed_in": "r²SCAN", "starting_structure": "a calculated one from the Alexandria database"}, "ground_state": {"method": "r²SCAN", "program": "our DFT code", "energy_above_hull_meV_per_atom": 69, "magnetic_order": "none"}, "notes_on_the_results": {"notes": ["Within 1.5 eV of the Fermi level the density of states, per eV and atom and averaged over about 0.1 eV, is highest (0.47) at +1.45 eV. Within 1.5 eV of the Fermi level it is lowest (0.27) at −0.60 eV.", "The rest of the states lies in shells that aren't named, such as most elements' outer s, or in no orbital, as between the atoms. At the Fermi level it is so large that the named shells are a poor description. Most metals' empty p shells aren't projected on, so their neighbours' counts and shares take in part of that weight."]}, "run_times": {"this_property": ["Our DFT code, r²SCAN single point with density of states (9 atoms, 11×11×11 k-mesh, 20×20×20 k-mesh for the density of states): 33 s on 16 vCPUs (AMD EPYC)."]}}